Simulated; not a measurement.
{"formula": "Ag2Cr2VS6", "space_group": "C2/m", "property": "effective masses", "method": {"name": "r²SCAN without spin–orbit coupling or phonons, as the bare bands' conductivity masses, averaged over each edge's carriers at 300 K", "program": "The DFT code and BoltzTraP2 26.3.1"}, "notes": ["A carrier's mass is the harmonic mean over directions.", "The distance to the next band is the least at one k-point, among the states within 0.1 eV of the edge.", "A density-of-states mass is that of one band with both spins which would hold as many carriers.", "The moments are held in their order, which a real crystal may have lost at 300 K. Another order, even of nearly the same energy, can halve or double a heavy mass.", "Coordinates of k are in the reciprocal axes of the conventional cell.", "The remaining notes are on the crystal's structure and ground state.", "r²SCAN can choose the wrong magnetic order, or give one to a crystal that really has none."], "caution": "Some of these results are doubtful; see the notes after them.", "structure": {"cell": {"a": 14.239, "b": 10.538, "c": 5.892, "beta": 87.05}, "sites": [["Ag", "4g", 0, 0.1762, 0], ["Ag", "4h", 0, 0.3508, 0.5], ["Cr", "8j", 0.2478, 0.1585, 0.7515], ["V", "4i", 0.2445, 0, 0.2914], ["S", "4i", 0.1441, 0, 0.6049], ["S", "4i", 0.3367, 0, 0.9172], ["S", "8j", 0.1594, 0.1702, 0.1047], ["S", "8j", 0.1586, 0.3338, 0.5971]], "relaxed_in": "r²SCAN", "starting_structure": "a calculated one from the Alexandria database"}, "values": {"electron_mass_mₑ": 4.0, "electron_masses_by_direction_mₑ": {"at 27° from [10−1]": 3.3, "at 18° from [101]": 3.6, "along b": 5.9}, "electron_density_of_states_mass_mₑ": 2.1, "effective_density_of_conduction_states_at_300_K_per_cm3": 7.5e+19, "conduction_bottom_at": "zone-boundary point k = (0, 0, 0.5)", "distance_to_the_next_conduction_band_of_its_spin_eV": 0.0, "distance_to_the_conduction_bottom_of_the_other_spin_eV": 0.54, "hole_mass_mₑ": 2.4, "hole_masses_by_direction_mₑ": {"along b": 1.8, "at 13° from c": 2.2, "at 13° from the normal to the bc plane": 4.6}, "hole_density_of_states_mass_mₑ": 3.3, "effective_density_of_valence_states_at_300_K_per_cm3": 1.5e+20, "valence_top_at": "near k = (0.02, 0.58, 0.13)", "distance_to_the_next_valence_band_of_its_spin_eV": 0.0, "distance_to_the_valence_top_of_the_other_spin_eV": 0.02}, "ground_state": {"method": "r²SCAN", "program": "dft", "energy_above_hull_meV_per_atom": 46, "magnetic_order": "ferromagnetic", "kind_of_order_is_decided_in_this_method": false}, "notes_on_the_results": {"notes": ["HSE06 puts the valence top at zone-boundary point k = (1, 0, 0), so the holes' masses may differ from these.", "The gap of these bands, 0.52 eV, is well under HSE06's, 1.14, but HSE06 can overstate the gaps of such compounds, so either may be the nearer.", "The real crystal may be a metal, without these band edges.", "The remaining notes are on the crystal's structure and ground state.", "The crystal's relaxation began in space group C2/m with 11 atoms in the primitive cell, and didn't keep that symmetry.", "The magnetic order is undecided, since an order that lay near or below parallel spins in rougher runs has no final run on this structure.", "Without a U, the gap in r²SCAN of a compound with moments on an open d shell can be several times too narrow."], "on_the_method": {"known_error": "We have no test on magnets or on bands as narrow as its electrons', whose masses depend strongly on the functional, and whose real carriers often hop as small polarons."}}, "run_times": {"this_property": ["r²SCAN single point with band energies, 9 runs (22 atoms, 96 k-points, spin-polarised): from 28 s (bands at 1 k-point) to 99 s (bands at 160 k-points) on 16 vCPUs (AMD EPYC), summing to 10 min.", "BoltzTraP2, band interpolation and Boltzmann transport (22 atoms, 11 bands, 651 irreducible k-points): 22 s on 4 vCPUs (AMD EPYC).", "Together these used 2.8 vCPU-hours."]}}